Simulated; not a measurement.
{"formula": "HgCd4Se5", "space_group": "R3m", "property": "phonon spectrum", "method": {"name": "harmonic phonons by finite displacements in r²SCAN+rVV10", "program": "The DFT code for the forces and phonopy 4.13 for the interpolation, with our own scripts for the force constants and sums", "known_error": "In our tests of r²SCAN on insulators without moments, the highest optical frequency at Γ, without any longitudinal shift, was typically 1.3% from the measured one (91 crystals) and the entropy at 298 K 1.2% (62), with nine in ten within about 6 and 4%, but one soft polar mode was 30% too low."}, "notes": ["The force constants are from frozen waves at 4 distinct wavevectors, on a superlattice that is at least 8 Å across. One 10.5 Å across wasn't run, since it might have passed our limits on one calculation's memory, time or number of runs.", "The LO–TO splitting is from Born charges and ε∞ found by perturbation theory with r²SCAN.", "The optical frequencies at Γ are without the shift of the longitudinal modes.", "The sums over the modes are given whether or not the crystal survives to each temperature, and leave out anharmonicity and thermal expansion.", "An instability between the calculated wavevectors could be missed, as could a weak one to a uniform strain.", "The Debye temperature is that of a Debye spectrum with the same mean frequency, and can lie far from the usual one, which rests on the sound waves.", "The dispersion's lines are in the reciprocal axes of the conventional cell, and run from Γ up to the wave that doubles the primitive cell. A point with * is interpolated, which is least sure for the lowest branches, and can make a real mode imaginary. At ζ = 0 the longitudinal modes have their shift for that direction. On a superlattice under 10 Å across, a low mode with * can be off by half or more, as one was in our test of HfVGe. Here the interpolation may well make the lowest modes too soft.", "Wavevectors q are in the reciprocal axes of the conventional cell.", "The values leave out spin–orbit coupling."], "caution": "Some of these results are doubtful; see the notes after them.", "structure": {"cell": {"a": 4.322, "c": 52.879}, "sites": [["Hg", "3a", 0, 0, 0], ["Cd", "3a", 0, 0, 0.1997], ["Cd", "3a", 0, 0, 0.4], ["Cd", "3a", 0, 0, 0.5995], ["Cd", "3a", 0, 0, 0.7999], ["Se", "3a", 0, 0, 0.0503], ["Se", "3a", 0, 0, 0.2497], ["Se", "3a", 0, 0, 0.45], ["Se", "3a", 0, 0, 0.6494], ["Se", "3a", 0, 0, 0.8499]], "relaxed_in": "r²SCAN+rVV10", "starting_structure": "a calculated one from the Alexandria database"}, "values": {"has_imaginary_modes": false, "highest_frequency_cm-1": 203, "optical_frequencies_at_gamma_cm-1": [18, 18, 23, 23, 27, 27, 31, 31, 62, 70, 103, 116, 137, 137, 158, 168, 168, 171, 171, 174, 174, 175, 175, 184, 190, 195, 199], "highest_longitudinal_frequency_at_gamma_cm-1": 202, "frequencies_at_zone_boundary_cm-1": {"q = (0, 0, 3/2)": [12, 12, 13, 13, 22, 22, 28, 28, 30, 30, 33, 36, 85, 97, 117, 137, 137, 168, 168, 171, 171, 173, 173, 175, 175, 179, 189, 195, 199, 203], "q = (1/2, 0, 1/2)": [14, 22, 32, 32, 37, 38, 40, 44, 48, 51, 96, 116, 122, 126, 136, 159, 166, 173, 174, 176, 176, 176, 179, 182, 183, 184, 187, 188, 189, 191], "q = (0, 1/2, 1)": [14, 22, 34, 35, 36, 39, 40, 40, 48, 51, 97, 118, 120, 125, 136, 159, 167, 173, 175, 176, 176, 176, 180, 181, 182, 184, 186, 188, 189, 190]}, "dispersion_cm-1": {"(ζ, 0, 0)": {"ζ = 0": [0, 0, 0, 18, 18, 23, 23, 27, 27, 31, 31, 61, 70, 103, 116, 137, 145, 158, 168, 171, 171, 173, 174, 175, 175, 184, 190, 195, 198, 199], "ζ = 3/4*": [11, 19, 22, 26, 30, 32, 35, 38, 53, 62, 75, 86, 97, 104, 118, 149, 160, 164, 173, 173, 174, 175, 178, 179, 179, 184, 188, 190, 193, 195], "ζ = 3/2": [14, 22, 34, 35, 36, 39, 40, 40, 48, 51, 97, 118, 120, 125, 136, 159, 167, 173, 175, 176, 176, 176, 180, 181, 182, 184, 186, 188, 189, 190]}, "(ζ, ζ, 0)": {"ζ = 0": [0, 0, 0, 18, 18, 23, 23, 27, 27, 31, 31, 61, 70, 103, 116, 137, 145, 158, 168, 171, 171, 173, 174, 175, 175, 184, 190, 195, 198, 199], "ζ = 1/3*": [13, 25, 35, 37, 38, 50, 69, 70, 70, 71, 94, 114, 121, 121, 121, 167, 167, 168, 169, 170, 170, 175, 182, 182, 182, 185, 191, 192, 192, 193], "ζ = 1/2": [14, 22, 34, 35, 36, 39, 40, 40, 48, 51, 97, 118, 120, 125, 136, 159, 167, 173, 175, 176, 176, 176, 180, 181, 182, 184, 186, 188, 189, 190]}, "(0, 0, ζ)": {"ζ = 0": [0, 0, 0, 18, 18, 23, 23, 27, 27, 31, 31, 62, 70, 103, 116, 137, 137, 168, 168, 171, 171, 174, 174, 175, 175, 178, 190, 193, 199, 202], "ζ = 3/4*": [7, 7, 17, 17, 17, 22, 22, 28, 28, 31, 31, 50, 79, 101, 117, 137, 137, 168, 168, 171, 171, 173, 173, 175, 175, 179, 189, 194, 199, 203], "ζ = 3/2": [12, 12, 13, 13, 22, 22, 28, 28, 30, 30, 33, 36, 85, 97, 117, 137, 137, 168, 168, 171, 171, 173, 173, 175, 175, 179, 189, 195, 199, 203]}}, "density_of_states": {"bin_width_cm-1": 20, "percent_of_modes": [5, 14, 11, 4, 4, 7, 4, 3, 25, 22, 0]}, "mean_frequency_cm-1": 119, "mean_frequency_by_element_cm-1": {"Hg": 58, "Cd": 99, "Se": 146}, "debye_temperature_of_the_mean_frequency_K": 228, "widest_gap_cm-1": 0, "zero_point_energy_meV_per_atom": 22.1, "vibrational_free_energy_meV_per_atom": {"50 K": 20, "100 K": 11, "200 K": -19, "298 K": -61, "600 K": -232, "1000 K": -520}, "vibrational_entropy_J_per_K_mol_atoms": {"50 K": 10.5, "100 K": 21.1, "200 K": 36.0, "298 K": 45.4, "600 K": 62.5, "1000 K": 75.2}, "isochoric_heat_capacity_J_per_K_mol_atoms": {"50 K": 11.6, "100 K": 19.0, "200 K": 23.1, "298 K": 24.1, "600 K": 24.7, "1000 K": 24.9}, "isochoric_specific_heat_at_298_K_J_per_g_K": 0.23, "mean_on_site_force_constant_N_per_m": {"Hg": 69, "Cd": 89, "Se": 115}, "rms_displacement_along_one_axis_at_298_K_Å": null, "rms_displacement_along_one_axis_at_0_K_Å": null, "rms_displacement_by_axis_at_298_K_Å": null}, "ground_state": {"method": "r²SCAN+rVV10", "program": "dft", "energy_above_hull_meV_per_atom": 7, "magnetic_order": "none"}, "notes_on_the_results": {"notes": ["No mode is imaginary at the wavevectors that were calculated. Between them the interpolation dips to 7i cm⁻¹ in a few modes, which is probably its own error.", "The zone's boundary is listed only where a wave doubles the cell. The softest mode there has 49% of its kinetic energy on Hg, 30% on Se and 20% on Cd, and moves the atoms mostly perpendicular to c.", "The spectrum has no gap wider than 6 cm⁻¹.", "The displacements are unsettled and may be far off, and the sums at 50 to 200 K are less sure than the rest, since they rest on the longest waves, which the interpolation makes too soft.", "The remaining notes are on the crystal's structure and ground state.", "In r²SCAN+rVV10, a gap as narrow as this crystal's is often half the real one, or less."]}, "run_times": {"this_property": ["r²SCAN+rVV10 single point (10 atoms, 200 k-points): 67 s on 4 vCPUs (AMD EPYC).", "r²SCAN+rVV10 single point, 70 runs: from 20 s (10 atoms, 200 k-points) to 82 s (20 atoms, 100 k-points) on 16 vCPUs (AMD EPYC), summing to 58 min.", "r²SCAN DFPT permittivity and Born charges with their ground state (10 atoms, 169 k-points, further k-points of its own for the field's response): 67 s on 16 vCPUs (AMD EPYC).", "phonopy, phonon spectrum and thermal properties from given force constants (10 atoms): 2 s on 4 vCPUs (AMD EPYC).", "phonopy, phonon density of states from given force constants (10 atoms): 2 s on 4 vCPUs (AMD EPYC).", "phonopy, phonon dispersion from given force constants (10 atoms): 2 s on 4 vCPUs (AMD EPYC).", "Together these used 16 vCPU-hours."]}}